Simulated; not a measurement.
{"formula": "RuO2", "space_group": "Pbcn", "property": "altermagnetism and spin splitting", "method": {"name": "r²SCAN", "program": "dft", "known_error": "Its classing of a given order agreed with a second analysis for all 137 antiferromagnets in our tests, so it is as sure as the calculated order and structure."}, "notes": ["These values belong to the calculated collinear order, which may well not be the real one, and another order would have others.", "The remaining notes are on the crystal's structure and ground state.", "Without a U, r²SCAN can turn an insulating oxide or halide with moments into a metal.", "r²SCAN can give a metal moments that are too large, or that the real one lacks, and can choose the wrong order."], "caution": "The crystal's structure or ground state is in some doubt; see the notes after the results.", "structure": {"cell": {"a": 4.349, "b": 5.575, "c": 5.119}, "sites": [["Ru", "4c", 0, 0.1442, 0.25], ["O", "8d", 0.2375, 0.1155, 0.5819]], "relaxed_in": "r²SCAN", "starting_structure": "a calculated one from the Open Quantum Materials Database"}, "values": {"is_altermagnet": false, "largest_spin_moment_within_a_sphere_μB": 0.78, "best_other_order_less_best_altermagnet_meV_per_magnetic_atom": -30}, "ground_state": {"method": "r²SCAN", "program": "dft", "energy_above_hull_meV_per_atom": 49, "magnetic_order": "antiferromagnetic"}, "notes_on_the_results": {"notes": ["In the calculated order, spins are opposed in all of the Ru–Ru pairs at 3.02 Å and in all at 3.54 Å. The real crystal's pattern can be another.", "It isn't an altermagnet, since an inversion takes one spin's atoms to the other's, which makes the two spins' bands the same at every k-point. Of the orders that were searched, the best altermagnet lies 30 meV per Ru higher. That compares the best order of each sort on the structure and k-points of the search's rougher runs, and so leaves out what each gains by relaxing.", "The remaining notes are on the crystal's structure and ground state.", "The crystal lies 49 meV per atom above another structure of this formula, a measured one (COD 9007541) in space group P4_2/mnm.", "The ground state leaves out spin–orbit coupling, which is strong on Ru, and can change or remove the moments, and with them the order and any gap."]}}